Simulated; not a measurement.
{"formula": "ZnGa2O4", "space_group": "Fd-3m", "property": "the electronic and static permittivities, Born charges and optical vibrations at Γ", "method": {"name": "the dielectric response, starting from the crystal as relaxed in BLYP", "program": "our DFT code", "run_in": "BLYP", "as_run": ["Our DFT code calculated the response to a field and the vibrations at Γ by perturbation theory in BLYP, for the relaxed crystal."], "by_quantity": ["birefringence: BLYP, of the electrons alone, at long wavelengths; in size", "refractive index: BLYP, of the electrons alone, at long wavelengths"], "in_general": "Perturbation theory gives the electronic permittivity and, except in most magnets, the Born charges. Where it can't take the ground state's functional, another stands in. Harmonic vibrations give the ions' part. Against measurements, r²SCAN's electronic permittivity was typically 5% off (HSE06's 2%), at worst 31% high or 66% low, and the top frequency 3%. Across 120 crystals, r²SCAN's static permittivity was typically 4% off below 20, and 21% above. Our DFT code gives the electrons' response and force constants. A repeat uses VASP. Our own scripts take slopes where runs give only forces or Berry phases, impose symmetry and sum rules, find the modes, and apply Gonze and Lee's formulas."}, "notes": ["Our DFT code calculated the response to a field and the vibrations at Γ by perturbation theory in BLYP, for the relaxed crystal."], "structure": {"origin_choice": 2, "cell": {"a": 8.532}, "sites": [["Zn", "8a", 0.125, 0.125, 0.125], ["Ga", "16d", 0.5, 0.5, 0.5], ["O", "32e", 0.2618, 0.2618, 0.2618]], "relaxed_in": "BLYP", "starting_structure": "a calculated one from the Materials Project"}, "values": {"electronic_permittivity": 4.3, "static_permittivity": 12.7, "refractive_index": 2.074, "birefringence": 0, "lowest_optical_vibration_at_Γ_in_cm⁻¹": 121, "highest_vibration_at_Γ_without_the_longitudinal_shift_in_cm⁻¹": 644, "highest_vibration_at_Γ_with_the_longitudinal_shift_in_cm⁻¹": 644}, "notes_on_the_results": {"notes": ["Electronic permittivity ε∞, with the ions held: 4.30. Well below the gap and above the vibrations, the mean gives a refractive index of 2.074.", "Born charges in e, as means over directions: Zn +2.32, Ga +3.12 (principal values +2.81, +2.81 and +3.73), O −2.14 (principal values −2.41, −2.00 and −2.00).", "Static permittivity, with the ions free and the cell held: 12.7. Of the 8.40 that the ions add to the mean, 4.53 comes from the vibration at 353 cm⁻¹ (kinetic energy 58% O and 41% Ga) and 3.18 from that at 298 cm⁻¹ (62% Ga, 20% O and 18% Zn). The lowest vibration that adds 0.1 or more is at 162 cm⁻¹ (56% Zn and 38% Ga), and adds 0.26. The polar vibrations' mean frequency, weighted by what each adds and taken over inverse squares, is 317 cm⁻¹.", "Optical vibrations at Γ, without the longitudinal shift, in cm⁻¹: 121 (×3), 162* (×3), 172 (×3), 195 (×2), 293 (×3), 298* (×3), 330 (×2), 353* (×3), 374 (×3), 376, 408 (×3), 496* (×3), 505 (×2), 549 (×3), 631, 644. Those marked * are infrared-active. The lowest one's kinetic energy is 96% Ga, and the highest one's 100% O. With the field that a long polar wave brings, the polar vibrations reach 604 cm⁻¹ at most, so the highest frequency is still the 644 of one that isn't polar."]}, "run_times": {"this_calculation": ["Our DFT code, BLYP DFPT Γ-point phonons, permittivity and Born charges with their ground state (14 atoms, 5×5×5 k-mesh, 8×8×8 k-mesh for the field's response in a reduced basis): 61 s on 16 vCPUs (Intel Xeon)."]}}